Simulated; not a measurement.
{"formula": "Na2Cu2TeO6", "space_group": "C2/m", "property": "lattice thermal conductivity", "of": {"temperature_K": 300}, "method": {"name": "the phonons' Boltzmann equation with three-phonon, four-phonon and isotope scattering but none by spins, and wave-like tunnelling between branches, on forces from r²SCAN", "program": "The DFT code, phono3py 4.13 and FourPhonon 1.3, with our own scripts for the force constants", "known_error": "In our test of r²SCAN near 300 K on 44 crystals that are bonded in three dimensions, it lay typically 13% above single crystals' measured values and 50% above polycrystals', and one in ten was off by a factor of 2. None of those was a metal or a magnet, or held hydrogen."}, "notes": ["The conductivity is a mean over directions, for the perfect lattice as it is at 0 K, whether or not that survives to this temperature.", "The force constants were fitted to the forces in 64 randomly displaced supercells, with Born charges found by perturbation theory with PBEsol+U, on the crystal as relaxed in that, with a U of 7 eV on Cu.", "The strongest bonds set the cubic forces' share, which says little of a loosely held atom.", "The carriers' medians are weighted by the heat that each mode carries, and that of the free path needn't be the product of the other two. These medians follow whichever modes still carry the heat, so more scattering can raise them.", "The carriers' speed along a direction is only its part that way, and the figures that name no direction are of the mean.", "Branches are counted from the lowest at each wavevector.", "The phonons' mesh has 810 wavevectors, and a listed mode's share of the heat is that of all its equivalent wavevectors together. The modes nearest Γ also stand for the longer waves that the mesh misses, so their shares, and those of the lowest frequencies, depend on the mesh.", "Tunnelling between branches is in the conductivity, and is left out of the shares of the heat and of the medians.", "An element's sites are numbered in the order in which the structure lists them.", "The heat capacity and the diffusivity too are the vibrations' alone.", "Wavevectors q are in the reciprocal axes of the conventional cell.", "The values leave out spin–orbit coupling.", "The remaining notes are on the crystal's structure and ground state.", "r²SCAN can choose the wrong magnetic order, or give one to a crystal that really has none."], "caution": "The crystal's structure or ground state is in some doubt; see the notes after the results.", "structure": {"cell": {"a": 5.77, "b": 8.647, "c": 5.942, "beta": 114.51}, "sites": [["Na", "4g", 0, 0.1851, 0], ["Cu", "4h", 0, 0.3355, 0.5], ["Te", "2c", 0, 0, 0.5], ["O", "4i", 0.2438, 0, 0.34], ["O", "8j", 0.1895, 0.164, 0.7156]], "relaxed_in": "r²SCAN", "starting_structure": "a measured one from the Crystallography Open Database"}, "values": {"conductivity_W_per_m_K": 6.8, "conductivity_by_axis_W_per_m_K": {"a": 6.4, "b": 11, "c": 4.1}, "principal_conductivities_W_per_m_K": [3.3, 6.4, 11], "isotopically_pure_conductivity_W_per_m_K": 6.9, "conductivity_in_100_nm_grains_W_per_m_K": 4.7, "conductivity_by_axis_within_one_100_nm_grain_W_per_m_K": {"a": 4.4, "b": 7.5, "c": 2.8}, "frequency_below_which_heat_is_carried_in_100_nm_grains_cm-1": {"50%": 86, "90%": 240}, "percent_of_heat_by_the_lowest_three_branches_in_100_nm_grains": 61, "lattice_thermal_diffusivity_mm2_per_s": 2.6, "isochoric_heat_capacity_MJ_per_m3_K": 2.65, "heat_carriers": {"median_free_path_nm": 32, "median_speed_km_per_s": 3.1, "median_lifetime_ps": 8.2, "percent_of_heat_capacity_that_carries_half_the_heat": 1.0}, "heat_carriers_along_the_best_direction": {"median_speed_km_per_s": 3.1, "median_lifetime_ps": 7.6, "percent_of_heat_capacity_that_carries_half_the_heat": 0.53}, "heat_carriers_along_the_worst_direction": {"median_speed_km_per_s": 1.8, "median_lifetime_ps": 12, "percent_of_heat_capacity_that_carries_half_the_heat": 0.39}, "frequency_below_which_heat_is_carried_cm-1": {"50%": 68, "90%": 195}, "percent_of_heat_by_frequency_cm-1": {"0 to 50": 26, "50 to 100": 43, "100 to 150": 17, "150 to 200": 5, "200 to 250": 3, "250 to 300": 2, "over 300": 5}, "percent_of_heat_by_branch": {"1": 19, "2": 25, "3": 26, "4": 10, "5": 4, "6": 1, "7 to 33": 15}, "modes_that_carry_the_most_heat": [{"branch": 3, "at": "q = (0, 1/5, 0)", "equivalent_wavevectors": 2, "frequency_cm-1": 59, "speed_km_per_s": 7.5, "lifetime_ps": 30, "percent_of_heat": 4.1}, {"branch": 3, "at": "q = (1/9, 1/5, −1/9)", "equivalent_wavevectors": 4, "frequency_cm-1": 67, "speed_km_per_s": 6.8, "lifetime_ps": 21, "percent_of_heat": 3.6}, {"branch": 3, "at": "q = (0, 1/5, 1/9)", "equivalent_wavevectors": 4, "frequency_cm-1": 62, "speed_km_per_s": 6.9, "lifetime_ps": 14, "percent_of_heat": 2.6}, {"branch": 1, "at": "q = (1/9, 0, −1/9)", "equivalent_wavevectors": 2, "frequency_cm-1": 23, "speed_km_per_s": 3.1, "lifetime_ps": 120, "percent_of_heat": 2.4}, {"branch": 3, "at": "q = (1/9, 1/5, 0)", "equivalent_wavevectors": 4, "frequency_cm-1": 68, "speed_km_per_s": 6.8, "lifetime_ps": 11, "percent_of_heat": 2.0}, {"branch": 2, "at": "q = (0, 1/5, 0)", "equivalent_wavevectors": 2, "frequency_cm-1": 27, "speed_km_per_s": 3.5, "lifetime_ps": 58, "percent_of_heat": 1.7}, {"branch": 3, "at": "q = (1/9, 0, −1/9)", "equivalent_wavevectors": 2, "frequency_cm-1": 34, "speed_km_per_s": 4.5, "lifetime_ps": 41, "percent_of_heat": 1.6}, {"branch": 2, "at": "q = (1/9, 1/5, 0)", "equivalent_wavevectors": 4, "frequency_cm-1": 34, "speed_km_per_s": 3.2, "lifetime_ps": 37, "percent_of_heat": 1.4}], "heat_capacity_weighted_anharmonic_linewidth_percent_of_frequency": 1.8, "cubic_forces_at_classical_thermal_displacements_percent_of_harmonic": 15, "four_phonon_percent_of_heat_carrying_phonons_scattering": 9, "tunnelling_percent_of_conductivity": 5}, "ground_state": {"method": "r²SCAN", "program": "dft", "energy_above_hull_meV_per_atom": 0, "magnetic_order": "antiferromagnetic"}, "notes_on_the_results": {"notes": ["The direction of the lowest principal value lies 7° from the normal to a and b.", "The forces are those of the antiferromagnetic state that was calculated, at 0 K. Its spins then have less symmetry than the crystal, so the fit averages the force constants over their domains, and misses the harmonic forces by 0.9%. Heat that the spins carry is left out, and so is their scattering of phonons. That scattering would lower the lattice's part, above all where the spins are disordered. In our test at 300 K, MnF₂, MnO and MnTe, and NiO and Fe₂O₃ with a U, came out at 0.7 to 1.4 times their measured conductivities, but Cr₂O₃ at 3.4 times.", "The conductivity would be 10% higher without four-phonon scattering, and unchanged in the relaxation-time approximation.", "Our own correction for the longest sound waves, which phono3py's mesh samples poorly, gives 13% of the conductivity.", "The grains' walls are taken to scatter every phonon. The conductivity in grains includes 0.32 W/(m K) of tunnelling, which was calculated again with the walls' scattering added to the modes' widths. The values by axis within one grain include tunnelling.", "Tunnelling isn't calculated again for the mean values without four-phonon scattering and with one isotope of each element, but is held at 0.32 W/(m K).", "By the fitted force constants, the lowest optical mode at Γ is 98 cm⁻¹, moving the atoms mostly along c, with 90% of its kinetic energy on Cu; and the lowest mode of the waves that double the cell, at q = (0, 0, 1/2), is 53 cm⁻¹, moving the atoms mostly along b, with 39% of its kinetic energy on Cu, 35% on Te and 25% on O (17% on O2). A mode can be low because its atoms are heavy, so these shares needn't show which atom is held most loosely.", "A separate calculation of its harmonic spectrum, by frozen waves, found no imaginary mode at its own wavevectors.", "The remaining notes are on the crystal's structure and ground state.", "Without a U, the gap in r²SCAN of a compound with moments on an open d shell can be several times too narrow."]}, "run_times": {"this_property": ["Drawing of randomly displaced supercells: 3 s on 4 vCPUs (Intel Xeon).", "r²SCAN single point, 68 runs (spin-polarised): from 19 s (66 atoms, 2×2×2 k-mesh) to 90 s (110 atoms, 12 k-points) on 16 vCPUs (AMD EPYC), summing to 49 min.", "PBEsol+U single point, 4 runs (22 atoms, spin-polarised): from 13 s (24 k-points, light settings) to 29 s (40 k-points) on 4 vCPUs (AMD EPYC), summing to 82 s.", "PBEsol+U single point (22 atoms, 168 k-points, spin-polarised): 22 s on 16 vCPUs (AMD EPYC).", "PBEsol+U search for the lowest filling of the orbitals, 2 runs (22 atoms, 12 k-points, spin-polarised, light settings): 9 to 17 s each on 4 vCPUs (AMD EPYC).", "PBEsol+U relaxation (22 atoms, 40 k-points, spin-polarised, 6 steps): 16 s on 16 vCPUs (AMD EPYC).", "PBEsol+U single point with band energies, 3 runs (22 atoms, 168 k-points, spin-polarised): from 21 s (bands at 15 k-points) to 43 s (bands at 146 k-points) on 16 vCPUs (AMD EPYC), summing to 95 s.", "PBEsol+U DFPT permittivity and Born charges with their ground state (22 atoms, 64 k-points, further k-points of its own for the field's response, spin-polarised): 75 s on 16 vCPUs (AMD EPYC).", "phono3py and FourPhonon, phonon Boltzmann transport with three-phonon scattering and randomly sampled four-phonon processes, after a fit of force constants to given forces (11 atoms, 810 three-phonon q-points): 5.6 min on 16 vCPUs (AMD EPYC).", "Together these used 16 vCPU-hours."]}}